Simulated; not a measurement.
{"formula": "Ag8Zn2Sn", "space_group": "C2/m", "property": "relaxed structure and formation energy", "method": {"name": "r²SCAN", "program": "dft", "known_error": "On alloys and other crystals with few anions or none in our tests, it missed measured formation enthalpies by 0.05 eV per atom and volumes by 1.5% on average. Its competing phases and elements may have used any of our builds. Put on one zero, their energies agreed within 0.13 meV per atom in nine of ten, but about one magnetic run in fifty ended in another state."}, "notes": ["A learned potential took the relaxation's first steps, and DFT finished it. No distortion of lower symmetry was looked for, except any that an order of spins or orbitals brings, so the crystal may be unstable against one.", "The values with spin–orbit coupling rest on a further run, with no atom moved. All the others leave it out.", "The hull is built from a list of measured and predicted phases of these elements, in the same method. Most of those were relaxed by a learned potential and then loosely by DFT, which in a few left the potential's cell as it was.", "In our tests the cohesive energies of 22 transition metals missed by 0.4 eV per atom on average, and a compound carries its elements' errors in proportion.", "The states at the Fermi level are averaged over about 0.1 eV.", "A label such as Ag1 counts that element's sites, in the structure's order.", "The formation energy is relative to fcc Ag, hcp Zn and grey Sn.", "Our list of phases has no other structure of this formula, so none was compared.", "r²SCAN puts grey tin, the reference for Sn, about 0.1 eV per atom too far below white tin, the metal (against the real difference in Mehl et al., arXiv:2010.07168). So a metal's formation energy can be about 0.1 eV too high for each Sn atom, as our fit to measured intermetallics also finds, with a wide scatter. That changes its energy above the hull only where elemental Sn is a competing phase."], "values": {"formation_energy_eV_per_atom": 0.065, "energy_above_hull_meV_per_atom": 85, "cohesive_energy_eV_per_atom": 2.59, "band_gap_eV": 0.0, "states_at_fermi_level_per_eV_per_atom": 0.24, "unenhanced_sommerfeld_coefficient_mJ_per_K2_per_mol_of_atoms": 0.57, "density_g_per_cm3": 9.3, "volume_Å3_per_atom": 18.06, "magnetic_order": "none", "formation_energy_with_spin_orbit_eV_per_atom": 0.065, "band_gap_with_spin_orbit_eV": 0.0, "states_at_fermi_level_with_spin_orbit_per_eV_per_atom": 0.24, "dimensions_of_bonding": 3, "is_polar": false, "nearest_neighbours_Å": {"Ag–Zn": 2.58, "Ag–Sn": 2.77}, "neighbours": {"Ag1": "2 Zn at 2.58 Å, 1 Sn at 2.77 Å and 6 Ag (2 at 2.88, 2 at 3.04 and 2 at 3.13 Å)", "Ag2": "2 Zn at 2.67 Å, 8 Ag at 2.72 to 3.30 Å and 1 Sn at 2.79 Å", "Ag3": "2 Zn at 2.61 and 2.70 Å, 8 Ag at 2.85 to 3.30 Å and 2 Sn at 3.09 and 3.18 Å", "Zn": "8 Ag at 2.58 to 2.70 Å", "Sn": "12 Ag at 2.77 to 3.18 Å [cuboctahedron]"}, "lowest_mixture_of_other_formulas": [{"formula": "Ag2Zn", "space_group": "P-62m", "share_of_atoms": 0.545, "formation_energy_eV_per_atom": -0.038, "structure_is_from": "Alexandria"}, {"formula": "Ag", "share_of_atoms": 0.364}, {"formula": "Sn", "share_of_atoms": 0.091}], "energy_above_that_mixture_meV_per_atom": 85}, "structure": {"cell": {"a": 7.509, "b": 12.026, "c": 4.787, "beta": 113.21}, "sites": [["Ag", "4g", 0, 0.2307, 0], ["Ag", "4i", 0.4024, 0, 0.1865], ["Ag", "8j", 0.2064, 0.1199, 0.6161], ["Zn", "4h", 0, 0.3106, 0.5], ["Sn", "2a", 0, 0, 0]], "relaxed_in": "r²SCAN", "before_relaxation": {"source": "a calculated one from the Alexandria database", "space_group": "C2/m", "cell": {"a": 7.639, "b": 12.15, "c": 4.87, "beta": 114.41}, "sites": [["Ag", "4g", 0, 0.2306, 0], ["Ag", "4i", 0.4023, 0, 0.1841], ["Ag", "8j", 0.2063, 0.1197, 0.6128], ["Zn", "4h", 0, 0.3104, 0.5], ["Sn", "2a", 0, 0, 0]]}}, "notes_on_the_results": {"notes": ["No lower state came from starting with parallel spins."]}, "run_times": {"relaxation_and_ground_state": ["The learned potential PET-MAD, first guess at the structure, which DFT may not use (11 atoms): 15 s on 4 vCPUs (AMD EPYC).", "r²SCAN single point, 2 runs (11 atoms): 21 s (160 k-points, light settings) and 25 s (54 k-points, spin-polarised) on 4 vCPUs (Intel Xeon).", "r²SCAN single point, 3 runs (11 atoms): from 9 s (160 k-points, spin-polarised, light settings) to 18 s (432 k-points) on 16 vCPUs (Intel Xeon), summing to 39 s.", "r²SCAN relaxation, 2 runs (11 atoms, 5 steps): 16 s (200 k-points) and 43 s (432 k-points) on 16 vCPUs (Intel Xeon).", "r²SCAN single point with band energies (11 atoms, 264 k-points, bands at 350 k-points): 20 s on 16 vCPUs (Intel Xeon).", "r²SCAN single point with density of states (11 atoms, 96 k-points, 768-point k-mesh for the density of states): 23 s on 16 vCPUs (Intel Xeon).", "r²SCAN+SOC single point with density of states (11 atoms, 96 k-points, 768-point k-mesh for the density of states): 67 s on 16 vCPUs (Intel Xeon).", "Together these used 60 vCPU-minutes."]}}